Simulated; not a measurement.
{"formula": "NaDyIn2Cl6", "space_group": "R3", "property": "effective masses", "method": {"name": "r²SCAN+rVV10 without spin–orbit coupling or phonons, as the bare bands' conductivity masses, averaged over each edge's carriers at 300 K", "program": "Our DFT code and BoltzTraP2 26.3.1", "known_error": "We have no test with 4f electrons in the core, and in our tests against HSE06 with spin–orbit coupling, r²SCAN's mean masses were 8% off for the electrons of 12 semiconductors and 13% off for the holes of nine, which were mostly too light."}, "notes": ["A carrier's mass is the harmonic mean over directions.", "The distance to the next band is the least at one k-point, among the states within 0.1 eV of the edge.", "Spin–orbit coupling on its heavy atoms can change the masses markedly.", "Real 4f levels, which are left out, can lie within the gap, and then take the place of a band edge.", "Coordinates of k are in the reciprocal axes of the conventional cell.", "The remaining notes are on the crystal's structure and ground state.", "Dy is calculated as trivalent, with its 4f electrons held in the core, so their moment and levels are left out. Its PAW file is pslibrary's, regenerated with an added f projector that was set by agreement with VASP.", "The gap in r²SCAN+rVV10 is usually too narrow, but the 4f levels that are left out, above all Pr's and Tb's, can really lie inside a wide gap, and make the real one narrower still."], "values": {"electron_mass_mₑ": 0.82, "electron_masses_by_direction_mₑ": {"in the ab plane": 1.3, "along c": 0.48}, "electron_density_of_states_mass_mₑ": 0.9, "effective_density_of_conduction_states_at_300_K_per_cm3": 2.1e+19, "conduction_bottom_at": "zone-boundary point k = (0, 0, 1.5)", "distance_to_the_next_conduction_band_eV": 0.34, "hole_mass_mₑ": 2.4, "hole_masses_by_direction_mₑ": {"in the ab plane": 3.5, "along c": 1.5}, "hole_density_of_states_mass_mₑ": 7.9, "effective_density_of_valence_states_at_300_K_per_cm3": 5.6e+20, "valence_top_at": "near k = (0.37, −0.36, 1.37)", "distance_to_the_next_valence_band_eV": 0.02}, "structure": {"cell": {"a": 7.451, "c": 17.709}, "sites": [["Na", "3a", 0, 0, 0], ["Dy", "3a", 0, 0, 0.4967], ["In", "3a", 0, 0, 0.2673], ["In", "3a", 0, 0, 0.7701], ["Cl", "9b", -0.0016, 0.4273, 0.2403], ["Cl", "9b", 0.0996, 0.7423, 0.0721]], "relaxed_in": "r²SCAN+rVV10", "starting_structure": "a calculated one from the Alexandria database"}, "ground_state": {"method": "r²SCAN+rVV10", "program": "our DFT code", "energy_above_hull_meV_per_atom": 25, "magnetic_order_without_4f_moments": "none"}, "notes_on_the_results": {"notes": ["The valence band comes within 0.02 eV of its top at the zone-boundary point k = (0, 0, 1.5) too."]}, "run_times": {"this_property": ["Our DFT code, r²SCAN+rVV10 single point with band energies, 2 runs (10 atoms, 50 k-points): 12 s (bands at 1 k-point) and 19 s (bands at 40 k-points) on 4 vCPUs (Intel Xeon).", "Our DFT code, r²SCAN+rVV10 single point with band energies, 4 runs (10 atoms, 50 k-points): from 11 s (bands at 320 k-points) to 35 s (bands at 259 k-points) on 16 vCPUs, summing to 1.7 min.", "BoltzTraP2, band interpolation and Boltzmann transport (10 atoms, 4 bands, 527 irreducible k-points): 5 s on 4 vCPUs (AMD EPYC).", "Together these used 29 vCPU-minutes."]}}